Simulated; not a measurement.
{"material": "Au₂Ga on AlSb(001)", "family": "metallic compounds on III–V and II–VI semiconductors", "design": {"semiconductor": "AlSb", "face": "(001)", "contact": "Au2Ga"}, "name": "Au₂Ga on AlSb(001)", "semiconductor": "AlSb", "semiconductor_face": "(001)", "contact": "Au2Ga", "contact_structure": "relaxed from COD 1510410", "contact_space_group": "Cmc2_1", "spin": "none, so any magnetic order is left out", "terminating_element": null, "segregated_element": null, "method": "Periodic cells of alternating semiconductor and contact, each with two interfaces and its own orientation of the contact, which takes the strain. The learned potential PET-MAD chose each cell's endings and arrangement. Our DFT code then relaxed all but the semiconductor's middle in r²SCAN (PAW, 480 eV). A barrier joins r²SCAN's Fermi level to the bulk's HSE06 band edges through the electrostatic potential in that middle, with spin–orbit coupling in the valence edge. It and the interface energy are means of the cell's two interfaces. The interface energy is against the bulk semiconductor and the strained contact, whose strain energy is the learned potential's, at the chemical potentials given, which are in the middle of any range that is left free, and against the pure element for any added atoms. That with no reservoir has each cell at the potentials that favour it least, of those that the two crystals allow. A relaxation has settled once its forces are under 0.12 eV/Å and the next step promises under 0.03 eV, or once they are under 0.35 eV/Å and two steps have gained under 0.03 eV.", "check_against_measurements": {"summary": "This method failed its comparison with measurements on such contacts. Against 47 published barriers of cleanly laid contacts on III–V crystals, nearly all pure metals and two on an antimony-covered face, it was 0.30 eV off (root mean square), and 0.19 eV too low on average. The difference between two contacts on one crystal was 0.22 eV off, which is worse than the 0.17 eV of predicting none, though the difference between two semiconductors under one metal did beat that. These compounds, the ordered alloys and interface energies are unchecked. So these values are this method's, and aren't known to be a real contact's.", "properties": {}}, "notes": ["every interface is clean and at 0 K; the search lets the outer 3 to 4 Å of each crystal mix, which for a reactive metal can take up most or all of the contact, as that may be only 11 Å thick", "the search is short and can miss the lowest arrangement, and the barriers have no image lowering or band bending", "the k-mesh is shifted to leave out the zone's centre, so states at a band's very edge aren't sampled; a negative barrier means that the Fermi level lies in the band, and its size is rough", "VASP supplied the band edges' small steps from the k-mesh to the true extrema, and the spin–orbit shift"], "caution": "Some of these results are doubtful; see the notes after them.", "electron_barrier_eV": 1.12, "hole_barrier_eV": 0.46, "hse06_band_gap_eV": 1.57, "interface_energy_J_per_m2": 0.35, "interface_energy_with_no_reservoir_J_per_m2": 0.5, "values_are": "means over the cells", "cells_without_a_result": 0, "barrier_standard_error_eV": 0.08, "barrier_standard_error_is": "from the 0.14 eV by which such a contact's cells usually scatter", "chemical_potentials_against_the_elements_eV": {"Al": -0.27, "Sb": -0.27, "Au": -0.1, "Ga": -0.21}, "cells": [{"contact_face": "(010)", "contact_strains_percent": [2.6, 0.6], "area_angstrom2": 95.5, "formula": "Al45Au64Ga32Sb40", "electron_barrier_eV": 1.09, "hole_barrier_eV": 0.48, "interface_energy_J_per_m2": 0.38, "k_mesh": [4, 4, 1], "largest_force_eV_per_angstrom": 0.051, "relaxation_settled": true, "thickest_mixed_layer_angstrom": 1.7, "contact_atoms": 96, "contact_atoms_over_3.6_angstrom_from_the_semiconductors": 62, "structure_from_the_learned_potential": {"lattice_angstrom": [[4.37, 8.74, 0.0], [-8.74, 4.37, 0.0], [-0.555, 3.901, 44.033]], "species": ["Ga", "Ga", "Au", "Ga", "Ga", "Au", "Au", "Au", "Au", "Au", "Ga", "Au", "Au", "Au", "Ga", "Al", "Ga", "Au", "Ga", "Au", "Au", "Al", "Au", "Au", "Al", "Al", "Au", "Au", "Al", "Sb", "Sb", "Sb", "Sb", "Sb", "Al", "Al", "Al", "Al", "Al", "Sb", "Sb", "Sb", "Sb", "Sb", "Al", "Al", "Al", "Al", "Al", "Sb", "Sb", "Sb", "Sb", "Sb", "Al", "Al", "Al", "Al", "Al", "Sb", "Sb", "Sb", "Sb", "Sb", "Al", "Al", "Al", "Al", "Al", "Sb", "Sb", "Sb", "Sb", "Sb", "Al", "Al", "Al", "Al", "Al", "Sb", "Sb", "Sb", "Sb", "Sb", "Al", "Al", "Al", "Al", "Al", "Sb", "Sb", "Sb", "Sb", "Sb", "Al", "Al", "Al", "Al", "Al", "Sb", "Sb", "Sb", "Sb", "Sb", "Al", "Au", "Al", "Al", "Al", "Au", "Ga", "Au", "Au", "Au", "Au", "Al", "Au", "Ga", "Au", "Au", "Ga", "Ga", "Au", "Au", "Au", "Au", "Au", "Au", "Au", "Ga", "Ga", "Ga", "Ga", "Ga", "Ga", "Ga", "Ga", "Au", "Au", "Au", "Au", "Au", "Au", "Au", "Au", "Au", "Au", "Au", "Au", "Ga", "Ga", "Ga", "Ga", "Au", "Au", "Au", "Au", "Au", "Au", "Au", "Au", "Ga", "Ga", "Ga", "Ga", "Au", "Au", "Au", "Au", "Au", "Au", "Au", "Au", "Au", "Au", "Au", "Au", "Ga", "Ga", "Ga", "Ga"], "cartesian_positions_angstrom": [[0.2, 7.056, -16.463], [-5.678, 3.305, -15.488], [-3.783, 11.069, -15.625], [-8.28, 5.134, -15.481], [-2.511, 5.234, -15.58], [-4.756, 6.468, -15.562], [-0.651, 9.448, -15.508], [1.328, 3.154, -15.389], [-2.81, 2.611, -15.516], [2.347, 8.628, -15.199], [-3.115, 8.598, -15.356], [2.34, 5.736, -14.792], [-0.976, 6.81, -14.146], [-7.141, 4.082, -13.219], [-5.34, 8.067, -13.454], [-4.807, 5.212, -13.347], [0.541, 8.786, -13.202], [-4.524, 2.528, -13.048], [0.41, 4.69, -13.385], [-0.323, 2.192, -13.186], [-2.36, 4.481, -13.038], [3.308, 8.508, -12.827], [-4.531, 10.566, -12.677], [-2.807, 8.387, -12.734], [-2.188, 10.85, -11.553], [-2.354, 2.203, -11.652], [-6.223, 6.5, -11.673], [1.343, 6.625, -11.73], [-1.264, 6.527, -11.503], [2.131, 4.415, -10.22], [-2.161, 8.666, -9.951], [-6.564, 4.37, -10.012], [2.156, 8.736, -10.042], [-2.136, 4.379, -10.001], [-4.46, 8.756, -8.564], [-8.745, 4.358, -8.496], [-4.372, 4.432, -8.514], [0.031, 8.758, -8.433], [0.08, 4.318, -8.507], [-4.359, 2.237, -6.958], [-4.387, 6.598, -6.965], [-4.37, 10.91, -6.97], [-0.002, 2.162, -6.946], [0.009, 6.527, -6.965], [2.185, 6.555, -5.408], [-2.185, 2.185, -5.408], [-2.185, 6.555, -5.408], [-2.185, 10.925, -5.408], [-6.555, 6.555, -5.408], [2.185, 8.74, -3.863], [-2.185, 4.37, -3.863], [-2.185, 8.74, -3.863], [-6.555, 4.37, -3.863], [2.185, 4.37, -3.863], [-4.37, 8.74, -2.318], [0.0, 0.0, -2.318], [0.0, 4.37, -2.318], [0.0, 8.74, -2.318], [-4.37, 4.37, -2.318], [-4.37, 10.925, -0.772], [0.0, 2.185, -0.772], [0.0, 6.555, -0.772], [-4.37, 2.185, -0.772], [-4.37, 6.555, -0.772], [-2.185, 6.555, 0.772], [-2.185, 10.925, 0.772], [-6.555, 6.555, 0.772], [2.185, 6.555, 0.772], [-2.185, 2.185, 0.772], [-2.185, 8.74, 2.318], [-6.555, 4.37, 2.318], [2.185, 4.37, 2.318], [2.185, 8.74, 2.318], [-2.185, 4.37, 2.318], [0.0, 4.37, 3.863], [0.0, 8.74, 3.863], [-4.37, 4.37, 3.863], [-4.37, 8.74, 3.863], [-4.37, 13.11, 3.863], [0.0, 6.555, 5.408], [-4.37, 2.185, 5.408], [-4.37, 6.555, 5.408], [-4.37, 10.925, 5.408], [0.0, 2.185, 5.408], [-6.552, 6.548, 6.958], [2.182, 6.55, 6.967], [-2.188, 2.187, 6.951], [-2.182, 6.562, 6.96], [-2.189, 10.936, 6.946], [-6.534, 4.36, 8.511], [-2.175, 8.764, 8.501], [2.186, 8.749, 8.505], [-2.188, 4.368, 8.501], [2.167, 4.356, 8.521], [-4.364, 8.669, 10.027], [-8.727, 4.412, 10.034], [0.002, 8.794, 10.059], [-4.355, 4.362, 10.074], [-0.03, 4.308, 10.072], [-0.057, 6.556, 11.502], [-4.35, 10.915, 11.508], [-4.412, 6.544, 11.602], [-4.273, 2.196, 11.674], [-0.031, 2.152, 11.676], [2.113, 6.53, 13.101], [-2.192, 6.457, 13.192], [-2.159, 11.062, 13.162], [-6.576, 6.69, 13.243], [-2.123, 1.886, 13.408], [-4.498, 11.937, 14.201], [-3.827, 4.778, 14.399], [-1.128, 9.006, 14.267], [-6.358, 4.436, 14.533], [1.56, 4.544, 14.576], [1.582, 8.526, 14.737], [-0.224, 6.402, 14.841], [-1.481, 3.879, 14.854], [-3.238, 7.81, 15.094], [-0.409, 1.351, 15.565], [-5.587, 6.971, 15.729], [-5.128, 10.002, 15.939], [-1.117, 10.891, 15.956], [-2.997, 2.237, 16.817], [-4.774, 4.462, 17.039], [-1.553, 5.586, 17.082], [-3.576, 12.12, 16.924], [1.404, 6.567, 16.943], [-2.843, 9.332, 17.174], [0.583, 3.624, 17.123], [-0.725, 7.978, 17.77], [-7.1, 5.729, 17.68], [2.608, 8.807, 17.556], [-3.794, 6.765, 17.76], [-3.28, 10.776, 19.271], [2.052, 5.063, 18.988], [-4.449, 2.986, 19.125], [-1.144, 3.979, 19.161], [-1.994, 6.487, 19.81], [-5.28, 5.499, 19.749], [1.114, 7.601, 19.651], [0.104, 0.034, 19.499], [-4.4, 8.349, 19.652], [1.086, 2.74, 19.912], [-1.1, 9.474, 19.954], [-2.291, 1.65, 19.638], [-5.3, 10.781, 20.918], [0.417, 5.216, 21.194], [-6.228, 3.224, 21.266], [-3.026, 4.145, 21.071], [-3.668, 6.642, 21.903], [-7.046, 5.573, 21.966], [-0.501, 7.595, 21.771], [2.969, 8.874, 21.683], [-2.902, 9.23, 22.22], [-5.763, 8.228, 22.219], [0.775, 10.412, 22.28], [-0.629, 2.681, 22.304], [2.068, 6.647, 23.384], [-1.459, 5.378, 23.409], [-3.79, 11.946, 23.36], [-4.406, 4.624, 23.537], [-4.633, 9.568, 24.272], [0.903, 4.302, 23.865], [-1.353, 10.912, 23.747], [-2.435, 3.04, 24.271], [-3.051, 7.398, 24.495], [-6.521, 6.444, 24.332], [-0.256, 8.515, 24.081], [-1.547, 0.545, 24.274], [4.509, 7.153, 26.19], [0.476, 6.341, 25.637], [-5.988, 3.829, 25.768], [-1.874, 4.779, 26.261], [3.828, 3.914, 26.515], [0.952, 3.654, 26.397], [-1.946, 9.624, 26.094], [-2.381, 1.908, 26.586], [-4.31, 5.712, 26.123], [0.448, 1.031, 25.938], [-1.348, 7.354, 27.135], [2.114, 8.06, 26.622]]}, "structure_relaxed_in_r2scan": {"lattice_angstrom": [[4.37, 8.74, 0.0], [-8.74, 4.37, 0.0], [-0.583, 3.916, 44.067]], "species": ["Ga", "Ga", "Au", "Ga", "Ga", "Au", "Au", "Au", "Au", "Au", "Ga", "Au", "Au", "Au", "Ga", "Al", "Ga", "Au", "Ga", "Au", "Au", "Al", "Au", "Au", "Al", "Al", "Au", "Au", "Al", "Sb", "Sb", "Sb", "Sb", "Sb", "Al", "Al", "Al", "Al", "Al", "Sb", "Sb", "Sb", "Sb", "Sb", "Al", "Al", "Al", "Al", "Al", "Sb", "Sb", "Sb", "Sb", "Sb", "Al", "Al", "Al", "Al", "Al", "Sb", "Sb", "Sb", "Sb", "Sb", "Al", "Al", "Al", "Al", "Al", "Sb", "Sb", "Sb", "Sb", "Sb", "Al", "Al", "Al", "Al", "Al", "Sb", "Sb", "Sb", "Sb", "Sb", "Al", "Al", "Al", "Al", "Al", "Sb", "Sb", "Sb", "Sb", "Sb", "Al", "Al", "Al", "Al", "Al", "Sb", "Sb", "Sb", "Sb", "Sb", "Al", "Au", "Al", "Al", "Al", "Au", "Ga", "Au", "Au", "Au", "Au", "Al", "Au", "Ga", "Au", "Au", "Ga", "Ga", "Au", "Au", "Au", "Au", "Au", "Au", "Au", "Ga", "Ga", "Ga", "Ga", "Ga", "Ga", "Ga", "Ga", "Au", "Au", "Au", "Au", "Au", "Au", "Au", "Au", "Au", "Au", "Au", "Au", "Ga", "Ga", "Ga", "Ga", "Au", "Au", "Au", "Au", "Au", "Au", "Au", "Au", "Ga", "Ga", "Ga", "Ga", "Au", "Au", "Au", "Au", "Au", "Au", "Au", "Au", "Au", "Au", "Au", "Au", "Ga", "Ga", "Ga", "Ga"], "cartesian_positions_angstrom": [[0.242, 7.074, -16.428], [-5.644, 3.332, -15.498], [-3.748, 11.035, -15.693], [-8.294, 5.106, -15.479], [-2.479, 5.125, -15.601], [-4.7, 6.452, -15.621], [-0.666, 9.449, -15.569], [1.348, 3.118, -15.333], [-2.787, 2.522, -15.534], [2.331, 8.545, -15.15], [-3.13, 8.581, -15.308], [2.335, 5.707, -14.812], [-1.083, 6.832, -14.181], [-7.133, 4.059, -13.26], [-5.321, 8.025, -13.462], [-4.824, 5.238, -13.385], [0.486, 8.748, -13.193], [-4.468, 2.503, -13.068], [0.39, 4.741, -13.357], [-0.376, 2.233, -13.188], [-2.397, 4.525, -12.989], [3.303, 8.544, -12.777], [-4.528, 10.59, -12.724], [-2.839, 8.389, -12.657], [-2.161, 10.841, -11.592], [-2.346, 2.224, -11.613], [-6.207, 6.496, -11.665], [1.31, 6.648, -11.72], [-1.299, 6.556, -11.504], [2.117, 4.408, -10.222], [-2.156, 8.7, -9.913], [-6.551, 4.35, -10.026], [2.163, 8.766, -10.028], [-2.13, 4.403, -9.98], [-4.481, 8.771, -8.57], [-8.727, 4.356, -8.497], [-4.371, 4.434, -8.503], [0.038, 8.745, -8.409], [0.089, 4.324, -8.5], [-4.357, 2.234, -6.947], [-4.39, 6.609, -6.964], [-4.373, 10.911, -6.96], [0.0, 2.163, -6.944], [0.008, 6.52, -6.942], [2.185, 6.555, -5.408], [-2.185, 2.185, -5.408], [-2.185, 6.555, -5.408], [-2.185, 10.925, -5.408], [-6.555, 6.555, -5.408], [2.185, 8.74, -3.863], [-2.185, 4.37, -3.863], [-2.185, 8.74, -3.863], [-6.555, 4.37, -3.863], [2.185, 4.37, -3.863], [-4.37, 8.74, -2.318], [0.0, 0.0, -2.318], [0.0, 4.37, -2.318], [0.0, 8.74, -2.318], [-4.37, 4.37, -2.318], [-4.37, 10.925, -0.772], [0.0, 2.185, -0.772], [0.0, 6.555, -0.772], [-4.37, 2.185, -0.772], [-4.37, 6.555, -0.772], [-2.185, 6.555, 0.772], [-2.185, 10.925, 0.772], [-6.555, 6.555, 0.772], [2.185, 6.555, 0.772], [-2.185, 2.185, 0.772], [-2.185, 8.74, 2.318], [-6.555, 4.37, 2.318], [2.185, 4.37, 2.318], [2.185, 8.74, 2.318], [-2.185, 4.37, 2.318], [0.0, 4.37, 3.863], [0.0, 8.74, 3.863], [-4.37, 4.37, 3.863], [-4.37, 8.74, 3.863], [-4.37, 13.11, 3.863], [0.0, 6.555, 5.408], [-4.37, 2.185, 5.408], [-4.37, 6.555, 5.408], [-4.37, 10.925, 5.408], [0.0, 2.185, 5.408], [-6.552, 6.554, 6.953], [2.185, 6.548, 6.96], [-2.186, 2.181, 6.952], [-2.181, 6.562, 6.949], [-2.188, 10.942, 6.941], [-6.536, 4.37, 8.498], [-2.171, 8.764, 8.478], [2.198, 8.736, 8.502], [-2.185, 4.374, 8.48], [2.172, 4.358, 8.514], [-4.349, 8.654, 10.01], [-8.715, 4.398, 10.042], [0.003, 8.782, 10.034], [-4.348, 4.382, 10.047], [-0.032, 4.32, 10.055], [-0.059, 6.557, 11.501], [-4.325, 10.893, 11.519], [-4.408, 6.547, 11.606], [-4.26, 2.203, 11.614], [-0.041, 2.165, 11.652], [2.117, 6.548, 13.088], [-2.188, 6.516, 13.222], [-2.077, 10.976, 13.162], [-6.599, 6.688, 13.214], [-2.145, 1.908, 13.367], [-4.435, 11.905, 14.166], [-3.774, 4.754, 14.384], [-1.11, 8.955, 14.427], [-6.305, 4.421, 14.44], [1.583, 4.549, 14.533], [1.637, 8.541, 14.705], [-0.218, 6.371, 14.867], [-1.446, 3.854, 14.883], [-3.337, 7.837, 15.106], [-0.395, 1.334, 15.529], [-5.658, 6.934, 15.712], [-5.138, 10.036, 15.929], [-1.201, 10.95, 15.963], [-3.054, 2.231, 16.79], [-4.785, 4.485, 17.035], [-1.535, 5.575, 17.1], [-3.566, 12.165, 16.874], [1.422, 6.613, 16.963], [-2.89, 9.351, 17.222], [0.594, 3.638, 17.087], [-0.733, 7.966, 17.844], [-7.071, 5.757, 17.72], [2.633, 8.848, 17.548], [-3.794, 6.785, 17.784], [-3.284, 10.78, 19.321], [2.015, 5.102, 19.009], [-4.467, 3.061, 19.162], [-1.146, 4.021, 19.209], [-2.021, 6.497, 19.82], [-5.286, 5.557, 19.792], [1.155, 7.639, 19.72], [0.1, 0.049, 19.478], [-4.472, 8.371, 19.644], [1.04, 2.756, 19.902], [-1.076, 9.499, 19.926], [-2.298, 1.681, 19.595], [-5.29, 10.796, 20.961], [0.43, 5.224, 21.203], [-6.22, 3.225, 21.253], [-3.038, 4.126, 21.097], [-3.661, 6.624, 21.921], [-7.093, 5.572, 21.948], [-0.564, 7.585, 21.801], [2.948, 8.87, 21.674], [-2.885, 9.186, 22.206], [-5.736, 8.197, 22.263], [0.79, 10.351, 22.25], [-0.641, 2.652, 22.349], [2.066, 6.624, 23.386], [-1.483, 5.356, 23.39], [-3.758, 12.034, 23.336], [-4.444, 4.58, 23.509], [-4.569, 9.603, 24.26], [0.899, 4.278, 23.844], [-1.357, 10.887, 23.722], [-2.439, 3.059, 24.313], [-3.015, 7.401, 24.526], [-6.523, 6.409, 24.35], [-0.216, 8.536, 24.106], [-1.604, 0.509, 24.28], [4.528, 7.119, 26.136], [0.436, 6.317, 25.585], [-5.946, 3.798, 25.778], [-1.897, 4.764, 26.326], [3.791, 3.941, 26.5], [0.912, 3.671, 26.388], [-1.882, 9.624, 26.121], [-2.37, 1.864, 26.612], [-4.323, 5.753, 26.09], [0.415, 1.006, 25.922], [-1.337, 7.317, 27.164], [2.096, 7.963, 26.662]]}}, {"contact_face": "(001)", "contact_strains_percent": [0.8, -5.4], "area_angstrom2": 114.6, "formula": "Al50Au75Ga33Sb42", "electron_barrier_eV": 1.2, "hole_barrier_eV": 0.37, "interface_energy_J_per_m2": 0.33, "k_mesh": [4, 2, 1], "largest_force_eV_per_angstrom": 0.044, "relaxation_settled": true, "thickest_mixed_layer_angstrom": 1.1, "contact_atoms": 108, "contact_atoms_over_3.6_angstrom_from_the_semiconductors": 75, "structure_from_the_learned_potential": {"lattice_angstrom": [[8.74, 4.37, 0.0], [-8.74, 8.74, 0.0], [3.688, -4.4, 39.989]], "species": ["Ga", "Ga", "Ga", "Ga", "Ga", "Ga", "Ga", "Ga", "Au", "Au", "Au", "Au", "Au", "Au", "Au", "Au", "Ga", "Au", "Au", "Au", "Au", "Al", "Au", "Au", "Au", "Au", "Al", "Al", "Al", "Al", "Al", "Al", "Sb", "Sb", "Sb", "Sb", "Sb", "Sb", "Al", "Al", "Al", "Al", "Al", "Al", "Sb", "Sb", "Sb", "Sb", "Sb", "Sb", "Al", "Al", "Al", "Al", "Al", "Al", "Sb", "Sb", "Sb", "Sb", "Sb", "Sb", "Al", "Al", "Al", "Al", "Al", "Al", "Sb", "Sb", "Sb", "Sb", "Sb", "Sb", "Al", "Al", "Al", "Al", "Al", "Al", "Sb", "Sb", "Sb", "Sb", "Sb", "Sb", "Al", "Al", "Al", "Al", "Al", "Al", "Sb", "Sb", "Sb", "Sb", "Sb", "Sb", "Al", "Al", "Al", "Al", "Al", "Al", "Sb", "Sb", "Sb", "Sb", "Sb", "Sb", "Al", "Al", "Al", "Al", "Al", "Al", "Al", "Au", "Au", "Au", "Au", "Au", "Au", "Au", "Au", "Au", "Au", "Au", "Au", "Ga", "Ga", "Ga", "Ga", "Ga", "Ga", "Ga", "Ga", "Au", "Au", "Au", "Au", "Au", "Au", "Au", "Au", "Au", "Au", "Au", "Au", "Au", "Au", "Au", "Ga", "Ga", "Ga", "Ga", "Ga", "Ga", "Ga", "Ga", "Au", "Au", "Au", "Au", "Au", "Au", "Au", "Au", "Au", "Au", "Au", "Au", "Au", "Au", "Au", "Au", "Ga", "Ga", "Ga", "Ga", "Ga", "Ga", "Ga", "Ga", "Au", "Au", "Au", "Au", "Au", "Au", "Au", "Au", "Au", "Au", "Au", "Au", "Au", "Au", "Au", "Au"], "cartesian_positions_angstrom": [[0.5, 0.841, -15.899], [0.599, 10.492, -15.857], [0.349, 7.313, -15.877], [0.262, 4.184, -15.442], [4.421, 2.992, -15.955], [4.616, 7.038, -15.568], [-3.913, 5.748, -15.495], [-3.849, 8.94, -15.121], [2.293, 6.188, -14.575], [-6.41, 9.002, -14.258], [2.528, 10.276, -14.279], [-2.305, 11.018, -14.39], [2.372, 3.274, -14.195], [-1.912, 7.352, -14.271], [6.595, 5.225, -14.559], [-2.287, 4.064, -14.227], [-0.04, 0.238, -13.109], [0.697, 8.236, -13.28], [-0.062, 5.569, -12.931], [-0.116, 2.757, -12.848], [-4.363, 7.629, -12.8], [4.671, 4.087, -13.297], [0.094, 10.862, -12.915], [4.547, 6.552, -12.918], [-4.437, 10.454, -12.639], [-4.31, 4.899, -12.336], [-2.197, 6.505, -11.809], [2.226, 6.531, -11.85], [-6.425, 6.506, -11.654], [-2.102, 10.877, -11.644], [2.055, 2.253, -11.624], [-2.159, 2.244, -11.487], [-2.169, 8.669, -10.111], [2.178, 8.667, -10.089], [-6.56, 8.731, -10.076], [6.575, 4.338, -10.04], [-2.197, 4.445, -9.961], [2.161, 4.438, -10.071], [-4.357, 8.749, -8.543], [-0.011, 8.734, -8.532], [-8.726, 8.724, -8.496], [4.328, 8.735, -8.47], [4.361, 4.371, -8.53], [0.027, 4.416, -8.473], [0.002, 2.191, -6.969], [0.005, 6.586, -6.936], [-4.381, 6.575, -6.96], [4.371, 2.186, -6.973], [4.373, 6.539, -6.951], [0.004, 10.909, -6.96], [-6.555, 6.555, -5.408], [2.185, 2.185, -5.408], [-2.185, 2.185, -5.408], [-2.185, 6.555, -5.408], [-2.185, 10.925, -5.408], [2.185, 6.555, -5.408], [-6.555, 8.74, -3.863], [2.185, 4.37, -3.863], [-2.185, 4.37, -3.863], [-2.185, 8.74, -3.863], [6.555, 4.37, -3.863], [2.185, 8.74, -3.863], [-4.37, 4.37, -2.318], [-4.37, 8.74, -2.318], [0.0, 0.0, -2.318], [0.0, 4.37, -2.318], [0.0, 8.74, -2.318], [4.37, 4.37, -2.318], [-4.37, 6.555, -0.772], [4.37, 2.185, -0.772], [0.0, 2.185, -0.772], [0.0, 6.555, -0.772], [0.0, 10.925, -0.772], [4.37, 6.555, -0.772], [-2.185, 2.185, 0.772], [-2.185, 6.555, 0.772], [-6.555, 6.555, 0.772], [2.185, 2.185, 0.772], [2.185, 6.555, 0.772], [-2.185, 10.925, 0.772], [-2.185, 4.37, 2.318], [-2.185, 8.74, 2.318], [-6.555, 8.74, 2.318], [2.185, 4.37, 2.318], [2.185, 8.74, 2.318], [6.555, 4.37, 2.318], [0.0, 0.0, 3.863], [0.0, 4.37, 3.863], [-4.37, 4.37, 3.863], [-4.37, 8.74, 3.863], [4.37, 4.37, 3.863], [0.0, 8.74, 3.863], [0.0, 2.185, 5.408], [0.0, 6.555, 5.408], [-4.37, 6.555, 5.408], [4.37, 2.185, 5.408], [4.37, 6.555, 5.408], [0.0, 10.925, 5.408], [-6.548, 6.548, 6.976], [2.186, 2.097, 6.92], [-2.195, 2.235, 6.97], [-2.187, 6.624, 6.971], [-2.184, 10.939, 6.987], [2.182, 6.571, 6.908], [2.186, 4.339, 8.32], [-6.554, 8.712, 8.54], [-2.134, 4.432, 8.489], [6.552, 4.415, 8.504], [2.203, 8.682, 8.547], [-2.242, 8.779, 8.58], [-4.418, 8.836, 10.218], [0.12, 4.394, 10.016], [-4.232, 4.569, 10.157], [4.19, 4.387, 10.091], [-0.047, 8.789, 10.11], [8.772, 4.491, 10.21], [2.514, 7.045, 11.02], [-4.955, 6.614, 11.368], [4.991, 6.603, 11.228], [0.568, 2.301, 11.422], [3.938, 2.281, 11.544], [0.081, 6.538, 11.49], [-0.001, 10.98, 11.494], [6.413, 3.957, 11.414], [-6.752, 8.762, 12.193], [-1.47, 4.248, 12.127], [-3.631, 8.706, 12.719], [3.41, 8.625, 12.852], [2.303, 4.63, 12.003], [0.855, 8.821, 12.632], [-1.654, 1.7, 12.775], [-2.044, 6.705, 13.007], [-2.105, 10.774, 13.101], [-6.47, 6.774, 13.706], [2.201, 2.368, 13.714], [-3.104, 3.897, 14.06], [2.73, 6.482, 14.27], [4.638, 4.768, 13.688], [-4.219, 10.666, 14.723], [-4.132, 6.242, 14.692], [0.612, 4.401, 14.287], [0.162, 7.194, 14.529], [0.006, 10.246, 14.599], [0.178, 0.942, 14.376], [-2.277, 8.502, 15.245], [-1.884, 12.213, 15.345], [6.368, 6.258, 15.403], [-1.698, 5.233, 15.854], [2.396, 8.031, 16.358], [-6.516, 6.66, 16.321], [2.34, 0.888, 16.169], [2.907, 4.009, 15.95], [-4.332, 8.125, 16.756], [4.893, 2.736, 17.203], [4.211, 6.222, 16.794], [-4.097, 5.044, 17.12], [-0.289, 7.91, 16.993], [-0.333, 11.148, 17.1], [-0.204, 1.434, 16.943], [0.533, 4.721, 16.938], [-2.277, 3.22, 17.912], [-2.096, 6.466, 18.438], [-2.274, 9.418, 17.943], [6.455, 4.643, 18.001], [-7.532, 8.416, 18.506], [1.45, 2.797, 18.36], [1.041, 6.466, 18.744], [1.285, 9.488, 18.594], [3.782, 7.681, 19.021], [-4.927, 6.663, 18.986], [-4.977, 9.765, 18.836], [3.665, 4.59, 18.789], [-0.91, 8.395, 20.3], [-0.889, 11.304, 19.758], [-0.715, 1.547, 20.082], [-0.659, 4.434, 19.841], [-2.774, 3.252, 20.684], [-2.806, 6.743, 20.916], [-3.002, 9.968, 20.59], [5.903, 4.356, 20.523], [1.879, 8.163, 20.78], [-7.031, 6.746, 20.695], [1.786, 1.29, 20.677], [1.813, 4.467, 20.658], [-4.899, 8.32, 21.404], [3.794, 2.906, 21.357], [4.016, 5.992, 21.382], [-4.566, 4.958, 21.49], [-0.028, 3.25, 22.52], [0.336, 6.318, 21.795], [0.171, 9.488, 22.686], [0.087, -0.386, 22.133], [-2.6, 8.675, 22.992], [-2.444, 11.627, 22.719], [6.52, 5.869, 22.773], [-2.079, 5.294, 22.978], [2.5, 7.731, 23.301], [-6.357, 6.854, 23.296], [2.159, 1.272, 23.274], [2.25, 4.69, 23.421]]}, "structure_relaxed_in_r2scan": {"lattice_angstrom": [[8.74, 4.37, 0.0], [-8.74, 8.74, 0.0], [3.553, -4.387, 40.058]], "species": ["Ga", "Ga", "Ga", "Ga", "Ga", "Ga", "Ga", "Ga", "Au", "Au", "Au", "Au", "Au", "Au", "Au", "Au", "Ga", "Au", "Au", "Au", "Au", "Al", "Au", "Au", "Au", "Au", "Al", "Al", "Al", "Al", "Al", "Al", "Sb", "Sb", "Sb", "Sb", "Sb", "Sb", "Al", "Al", "Al", "Al", "Al", "Al", "Sb", "Sb", "Sb", "Sb", "Sb", "Sb", "Al", "Al", "Al", "Al", "Al", "Al", "Sb", "Sb", "Sb", "Sb", "Sb", "Sb", "Al", "Al", "Al", "Al", "Al", "Al", "Sb", "Sb", "Sb", "Sb", "Sb", "Sb", "Al", "Al", "Al", "Al", "Al", "Al", "Sb", "Sb", "Sb", "Sb", "Sb", "Sb", "Al", "Al", "Al", "Al", "Al", "Al", "Sb", "Sb", "Sb", "Sb", "Sb", "Sb", "Al", "Al", "Al", "Al", "Al", "Al", "Sb", "Sb", "Sb", "Sb", "Sb", "Sb", "Al", "Al", "Al", "Al", "Al", "Al", "Al", "Au", "Au", "Au", "Au", "Au", "Au", "Au", "Au", "Au", "Au", "Au", "Au", "Ga", "Ga", "Ga", "Ga", "Ga", "Ga", "Ga", "Ga", "Au", "Au", "Au", "Au", "Au", "Au", "Au", "Au", "Au", "Au", "Au", "Au", "Au", "Au", "Au", "Ga", "Ga", "Ga", "Ga", "Ga", "Ga", "Ga", "Ga", "Au", "Au", "Au", "Au", "Au", "Au", "Au", "Au", "Au", "Au", "Au", "Au", "Au", "Au", "Au", "Au", "Ga", "Ga", "Ga", "Ga", "Ga", "Ga", "Ga", "Ga", "Au", "Au", "Au", "Au", "Au", "Au", "Au", "Au", "Au", "Au", "Au", "Au", "Au", "Au", "Au", "Au"], "cartesian_positions_angstrom": [[0.489, 0.695, -15.946], [0.562, 10.282, -15.76], [0.328, 7.217, -15.96], [0.228, 4.147, -15.351], [4.335, 2.83, -15.978], [4.633, 6.992, -15.613], [-3.935, 5.621, -15.551], [-3.773, 8.97, -15.102], [2.285, 6.185, -14.582], [-6.367, 8.98, -14.346], [2.555, 10.228, -14.234], [-2.307, 11.133, -14.416], [2.38, 3.272, -14.173], [-1.934, 7.266, -14.283], [6.699, 5.314, -14.525], [-2.322, 4.093, -14.203], [0.065, 0.238, -13.108], [0.694, 8.228, -13.346], [-0.08, 5.592, -12.898], [-0.138, 2.758, -12.853], [-4.37, 7.653, -12.819], [4.694, 4.138, -13.371], [0.089, 10.849, -12.893], [4.513, 6.609, -12.926], [-4.455, 10.494, -12.657], [-4.309, 4.94, -12.273], [-2.222, 6.534, -11.764], [2.21, 6.573, -11.826], [-6.404, 6.517, -11.62], [-2.131, 10.896, -11.652], [2.042, 2.26, -11.61], [-2.197, 2.244, -11.488], [-2.157, 8.691, -10.095], [2.149, 8.68, -10.062], [-6.578, 8.747, -10.061], [6.562, 4.341, -10.04], [-2.193, 4.437, -9.959], [2.153, 4.457, -10.078], [-4.353, 8.757, -8.541], [-0.022, 8.736, -8.49], [-8.744, 8.728, -8.481], [4.328, 8.732, -8.465], [4.351, 4.378, -8.524], [0.032, 4.42, -8.463], [0.0, 2.196, -6.961], [0.003, 6.58, -6.922], [-4.382, 6.579, -6.963], [4.368, 2.189, -6.971], [4.369, 6.541, -6.944], [-0.0, 10.918, -6.945], [-6.555, 6.555, -5.408], [2.185, 2.185, -5.408], [-2.185, 2.185, -5.408], [-2.185, 6.555, -5.408], [-2.185, 10.925, -5.408], [2.185, 6.555, -5.408], [-6.555, 8.74, -3.863], [2.185, 4.37, -3.863], [-2.185, 4.37, -3.863], [-2.185, 8.74, -3.863], [6.555, 4.37, -3.863], [2.185, 8.74, -3.863], [-4.37, 4.37, -2.318], [-4.37, 8.74, -2.318], [0.0, 0.0, -2.318], [0.0, 4.37, -2.318], [0.0, 8.74, -2.318], [4.37, 4.37, -2.318], [-4.37, 6.555, -0.772], [4.37, 2.185, -0.772], [0.0, 2.185, -0.772], [0.0, 6.555, -0.772], [0.0, 10.925, -0.772], [4.37, 6.555, -0.772], [-2.185, 2.185, 0.772], [-2.185, 6.555, 0.772], [-6.555, 6.555, 0.772], [2.185, 2.185, 0.772], [2.185, 6.555, 0.772], [-2.185, 10.925, 0.772], [-2.185, 4.37, 2.318], [-2.185, 8.74, 2.318], [-6.555, 8.74, 2.318], [2.185, 4.37, 2.318], [2.185, 8.74, 2.318], [6.555, 4.37, 2.318], [0.0, 0.0, 3.863], [0.0, 4.37, 3.863], [-4.37, 4.37, 3.863], [-4.37, 8.74, 3.863], [4.37, 4.37, 3.863], [0.0, 8.74, 3.863], [0.0, 2.185, 5.408], [0.0, 6.555, 5.408], [-4.37, 6.555, 5.408], [4.37, 2.185, 5.408], [4.37, 6.555, 5.408], [0.0, 10.925, 5.408], [-6.549, 6.573, 6.957], [2.191, 2.125, 6.921], [-2.196, 2.242, 6.957], [-2.186, 6.609, 6.958], [-2.178, 10.925, 6.986], [2.187, 6.599, 6.903], [2.182, 4.373, 8.331], [-6.521, 8.733, 8.535], [-2.173, 4.417, 8.476], [6.573, 4.418, 8.503], [2.194, 8.733, 8.51], [-2.209, 8.763, 8.565], [-4.363, 8.843, 10.194], [0.08, 4.386, 9.966], [-4.326, 4.561, 10.092], [4.141, 4.429, 10.136], [-0.004, 8.744, 10.077], [8.818, 4.491, 10.196], [2.57, 6.868, 11.136], [-4.587, 6.635, 11.437], [5.077, 6.654, 11.162], [0.626, 2.304, 11.387], [3.881, 2.282, 11.475], [0.085, 6.504, 11.423], [0.007, 10.936, 11.436], [6.412, 3.899, 11.318], [-6.789, 8.682, 12.221], [-1.376, 4.183, 12.185], [-3.613, 8.869, 12.766], [3.434, 8.622, 12.804], [2.329, 4.561, 12.245], [0.834, 8.796, 12.64], [-1.611, 1.631, 12.748], [-2.197, 6.666, 12.754], [-2.046, 10.893, 13.167], [-6.407, 6.641, 13.64], [2.251, 2.248, 13.733], [-3.069, 3.906, 14.071], [2.68, 6.482, 14.215], [4.803, 4.908, 13.658], [-4.161, 10.78, 14.792], [-4.051, 6.222, 14.755], [0.548, 4.284, 14.396], [0.003, 7.078, 14.393], [0.038, 10.24, 14.63], [0.166, 0.966, 14.411], [-2.272, 8.531, 15.224], [-1.84, 12.27, 15.414], [6.393, 6.305, 15.508], [-1.685, 5.11, 16.005], [2.35, 8.114, 16.236], [-6.476, 6.678, 16.293], [2.344, 0.971, 16.194], [3.015, 4.214, 15.889], [-4.326, 8.161, 16.697], [4.926, 2.816, 17.264], [4.171, 6.387, 16.808], [-4.07, 5.05, 17.205], [-0.282, 7.806, 16.9], [-0.272, 11.107, 17.102], [-0.142, 1.464, 17.002], [0.576, 4.475, 16.986], [-2.376, 3.088, 18.08], [-2.086, 6.52, 18.506], [-2.182, 9.417, 17.912], [6.657, 4.548, 18.141], [-7.432, 8.37, 18.52], [1.542, 2.719, 18.565], [1.115, 6.43, 18.642], [1.368, 9.42, 18.603], [3.715, 7.699, 19.089], [-4.917, 6.721, 18.989], [-4.889, 9.741, 18.796], [3.73, 4.652, 18.739], [-0.871, 8.355, 20.385], [-0.771, 11.173, 19.754], [-0.809, 1.643, 20.259], [-0.571, 4.429, 19.687], [-2.793, 3.384, 20.809], [-2.873, 6.812, 21.01], [-2.961, 9.959, 20.653], [5.917, 4.313, 20.602], [1.76, 8.088, 20.842], [-7.007, 6.768, 20.722], [1.707, 1.165, 20.726], [1.826, 4.508, 20.67], [-4.939, 8.389, 21.461], [3.714, 2.841, 21.289], [3.999, 5.954, 21.354], [-4.761, 5.023, 21.464], [-0.104, 3.17, 22.622], [0.198, 6.188, 21.839], [0.121, 9.357, 22.884], [-0.058, -0.444, 22.148], [-2.712, 8.715, 23.117], [-2.601, 11.699, 22.814], [6.338, 5.961, 22.917], [-2.22, 5.149, 22.92], [2.452, 7.574, 23.286], [-6.428, 6.821, 23.309], [2.05, 1.175, 23.312], [2.11, 4.6, 23.441]]}}, {"contact_face": "(001)", "contact_strains_percent": [0.8, -5.4], "area_angstrom2": 114.6, "formula": "Al48Au67Ga32Sb42", "electron_barrier_eV": 1.05, "hole_barrier_eV": 0.52, "interface_energy_J_per_m2": 0.34, "rough_electron_barriers_at_the_semiconductors_upper_and_lower_faces_from_the_field_in_its_middle_eV": [1.12, 0.98], "k_mesh": [4, 2, 1], "largest_force_eV_per_angstrom": 0.035, "relaxation_settled": true, "thickest_mixed_layer_angstrom": 0.0, "contact_atoms": 99, "contact_atoms_over_3.6_angstrom_from_the_semiconductors": 66, "structure_from_the_learned_potential": {"lattice_angstrom": [[4.37, 8.74, 0.0], [-8.74, 8.74, 0.0], [-4.825, 2.708, 38.384]], "species": ["Au", "Au", "Au", "Au", "Ga", "Ga", "Ga", "Ga", "Ga", "Ga", "Ga", "Ga", "Au", "Au", "Au", "Au", "Au", "Au", "Au", "Au", "Au", "Au", "Au", "Al", "Al", "Al", "Al", "Al", "Al", "Sb", "Sb", "Sb", "Sb", "Sb", "Sb", "Al", "Al", "Al", "Al", "Al", "Al", "Sb", "Sb", "Sb", "Sb", "Sb", "Sb", "Al", "Al", "Al", "Al", "Al", "Al", "Sb", "Sb", "Sb", "Sb", "Sb", "Sb", "Al", "Al", "Al", "Al", "Al", "Al", "Sb", "Sb", "Sb", "Sb", "Sb", "Sb", "Al", "Al", "Al", "Al", "Al", "Al", "Sb", "Sb", "Sb", "Sb", "Sb", "Sb", "Al", "Al", "Al", "Al", "Al", "Al", "Sb", "Sb", "Sb", "Sb", "Sb", "Sb", "Al", "Al", "Al", "Al", "Al", "Al", "Sb", "Sb", "Sb", "Sb", "Sb", "Sb", "Al", "Al", "Al", "Al", "Al", "Al", "Au", "Au", "Au", "Au", "Au", "Au", "Au", "Au", "Au", "Ga", "Ga", "Ga", "Ga", "Ga", "Ga", "Ga", "Ga", "Au", "Au", "Au", "Au", "Au", "Au", "Au", "Au", "Au", "Au", "Au", "Au", "Au", "Au", "Au", "Ga", "Ga", "Ga", "Ga", "Ga", "Ga", "Ga", "Ga", "Au", "Au", "Au", "Au", "Au", "Au", "Au", "Au", "Au", "Au", "Au", "Au", "Au", "Au", "Au", "Au", "Ga", "Ga", "Ga", "Ga", "Ga", "Ga", "Ga", "Ga", "Au", "Au", "Au", "Au", "Au", "Au", "Au", "Au", "Au", "Au", "Au", "Au"], "cartesian_positions_angstrom": [[0.082, 2.357, -15.862], [1.358, 11.109, -15.8], [-5.775, 11.678, -15.677], [-2.206, 10.315, -14.49], [1.172, 4.798, -15.249], [-0.254, 13.082, -14.81], [-1.456, 4.392, -15.169], [-4.162, 13.565, -14.676], [-5.227, 8.877, -13.91], [1.234, 8.767, -14.549], [-2.401, 7.774, -14.683], [0.136, 0.483, -14.017], [-2.796, 15.74, -13.806], [3.102, 7.124, -14.019], [-4.301, 6.598, -13.253], [-4.462, 11.075, -13.01], [0.155, 10.771, -13.067], [-6.269, 13.233, -13.065], [-2.189, 12.99, -13.11], [-2.688, 4.267, -12.956], [-0.575, 8.196, -12.652], [-0.203, 5.532, -12.864], [-0.018, 2.702, -12.86], [1.781, 6.75, -11.88], [2.244, 10.881, -11.563], [-6.603, 10.948, -11.636], [-6.154, 6.516, -11.534], [-2.35, 6.536, -11.645], [-2.156, 10.706, -11.831], [2.168, 8.689, -10.06], [-6.586, 8.728, -10.077], [-2.195, 4.371, -9.948], [-6.52, 13.21, -10.083], [-2.14, 13.0, -10.082], [-2.239, 8.719, -10.018], [4.361, 8.705, -8.51], [0.047, 4.386, -8.509], [-4.344, 13.131, -8.552], [-0.023, 8.744, -8.505], [-4.384, 4.36, -8.459], [-4.441, 8.771, -8.486], [0.003, 2.178, -6.986], [0.003, 6.562, -6.956], [-0.003, 10.911, -6.943], [-4.379, 6.572, -6.959], [-4.369, 10.961, -6.968], [-4.359, 15.28, -6.958], [-6.555, 6.555, -5.408], [-6.555, 10.925, -5.408], [2.185, 6.555, -5.408], [-2.185, 2.185, -5.408], [-2.185, 6.555, -5.408], [-2.185, 10.925, -5.408], [-6.555, 8.74, -3.863], [2.185, 4.37, -3.863], [2.185, 8.74, -3.863], [-2.185, 4.37, -3.863], [-2.185, 8.74, -3.863], [-2.185, 13.11, -3.863], [-4.37, 4.37, -2.318], [-4.37, 8.74, -2.318], [-4.37, 13.11, -2.318], [0.0, 0.0, -2.318], [0.0, 4.37, -2.318], [0.0, 8.74, -2.318], [-4.37, 6.555, -0.772], [-4.37, 10.925, -0.772], [-4.37, 15.295, -0.772], [0.0, 2.185, -0.772], [0.0, 6.555, -0.772], [0.0, 10.925, -0.772], [-2.185, 2.185, 0.772], [-2.185, 6.555, 0.772], [-2.185, 10.925, 0.772], [-6.555, 6.555, 0.772], [-6.555, 10.925, 0.772], [2.185, 6.555, 0.772], [-2.185, 4.37, 2.318], [-2.185, 8.74, 2.318], [-2.185, 13.11, 2.318], [-6.555, 8.74, 2.318], [2.185, 4.37, 2.318], [2.185, 8.74, 2.318], [0.0, 0.0, 3.863], [0.0, 4.37, 3.863], [0.0, 8.74, 3.863], [-4.37, 4.37, 3.863], [-4.37, 8.74, 3.863], [-4.37, 13.11, 3.863], [0.0, 2.185, 5.408], [0.0, 6.555, 5.408], [0.0, 10.925, 5.408], [-4.37, 6.555, 5.408], [-4.37, 10.925, 5.408], [-4.37, 15.295, 5.408], [-6.56, 6.567, 6.993], [-6.564, 10.913, 6.963], [2.187, 6.608, 6.927], [-2.189, 2.249, 6.925], [-2.178, 6.562, 6.933], [-2.182, 10.898, 6.969], [-6.557, 13.14, 8.456], [-2.156, 8.709, 8.538], [-2.238, 13.078, 8.534], [2.192, 8.789, 8.465], [-6.56, 8.755, 8.575], [-2.143, 4.4, 8.495], [-4.372, 4.572, 9.99], [-4.342, 8.826, 10.115], [-4.409, 17.462, 10.132], [0.079, 8.721, 10.194], [-4.428, 13.084, 10.17], [0.018, 4.344, 10.152], [1.138, 11.318, 11.237], [2.044, 7.084, 11.018], [-4.739, 6.66, 11.37], [-1.462, 10.607, 10.934], [-6.675, 11.833, 11.221], [-4.018, 15.258, 11.421], [-0.591, 6.475, 11.504], [-0.47, 2.058, 11.553], [-4.094, 10.898, 11.594], [1.886, 9.307, 12.668], [-1.253, 8.684, 12.797], [-8.388, 8.761, 12.962], [-3.31, 13.219, 12.859], [-4.491, 4.508, 12.747], [-4.881, 8.777, 12.934], [-1.593, 4.31, 12.536], [-7.244, 13.87, 12.86], [-2.564, 6.544, 13.552], [-6.628, 6.865, 13.568], [2.656, 7.179, 13.937], [-2.888, 3.285, 14.625], [-1.624, 11.426, 13.669], [0.213, 3.276, 14.166], [-5.504, 12.015, 13.855], [-3.013, 9.159, 14.686], [-6.668, 9.548, 14.725], [0.339, 9.341, 14.727], [3.292, 9.714, 15.144], [-4.159, 14.178, 15.251], [1.783, 5.139, 15.769], [-4.703, 5.589, 15.136], [-1.145, 5.245, 15.81], [-2.903, 7.194, 16.332], [-6.675, 7.186, 16.142], [0.37, 7.255, 16.293], [-5.444, 16.17, 16.54], [-3.557, 11.565, 15.622], [-6.961, 11.384, 16.525], [-0.626, 11.364, 16.21], [-1.489, 2.693, 17.026], [-7.895, 9.106, 17.413], [1.73, 9.229, 17.736], [-4.768, 9.635, 16.917], [-1.159, 9.109, 17.256], [-3.427, 4.368, 17.393], [-2.124, 13.227, 17.165], [0.298, 4.142, 18.188], [-5.03, 12.69, 17.741], [-3.907, 15.184, 18.457], [1.757, 6.53, 18.601], [-4.887, 6.944, 17.979], [-1.329, 6.5, 18.51], [-2.86, 10.867, 18.693], [-6.575, 10.864, 19.339], [0.908, 11.332, 19.636], [-0.724, 1.875, 19.599], [-7.986, 8.545, 20.021], [1.79, 8.768, 20.327], [-4.662, 9.071, 19.514], [-1.629, 8.78, 19.784], [-3.775, 13.061, 20.034], [1.794, 4.591, 20.421], [-4.92, 4.72, 19.48], [-1.787, 4.596, 20.206], [-3.373, 6.885, 20.513], [-6.324, 6.588, 20.539], [0.396, 6.666, 21.304], [-5.423, 15.46, 21.061], [-0.072, 3.529, 21.919], [-2.856, 2.898, 22.421], [-5.342, 11.855, 21.816], [-1.676, 11.81, 21.063], [-3.298, 9.641, 21.815], [-6.175, 9.191, 21.773], [-0.223, 9.453, 21.793], [3.741, 9.379, 22.229]]}, "structure_relaxed_in_r2scan": {"lattice_angstrom": [[4.37, 8.74, 0.0], [-8.74, 8.74, 0.0], [-4.822, 2.666, 38.435]], "species": ["Au", "Au", "Au", "Au", "Ga", "Ga", "Ga", "Ga", "Ga", "Ga", "Ga", "Ga", "Au", "Au", "Au", "Au", "Au", "Au", "Au", "Au", "Au", "Au", "Au", "Al", "Al", "Al", "Al", "Al", "Al", "Sb", "Sb", "Sb", "Sb", "Sb", "Sb", "Al", "Al", "Al", "Al", "Al", "Al", "Sb", "Sb", "Sb", "Sb", "Sb", "Sb", "Al", "Al", "Al", "Al", "Al", "Al", "Sb", "Sb", "Sb", "Sb", "Sb", "Sb", "Al", "Al", "Al", "Al", "Al", "Al", "Sb", "Sb", "Sb", "Sb", "Sb", "Sb", "Al", "Al", "Al", "Al", "Al", "Al", "Sb", "Sb", "Sb", "Sb", "Sb", "Sb", "Al", "Al", "Al", "Al", "Al", "Al", "Sb", "Sb", "Sb", "Sb", "Sb", "Sb", "Al", "Al", "Al", "Al", "Al", "Al", "Sb", "Sb", "Sb", "Sb", "Sb", "Sb", "Al", "Al", "Al", "Al", "Al", "Al", "Au", "Au", "Au", "Au", "Au", "Au", "Au", "Au", "Au", "Ga", "Ga", "Ga", "Ga", "Ga", "Ga", "Ga", "Ga", "Au", "Au", "Au", "Au", "Au", "Au", "Au", "Au", "Au", "Au", "Au", "Au", "Au", "Au", "Au", "Ga", "Ga", "Ga", "Ga", "Ga", "Ga", "Ga", "Ga", "Au", "Au", "Au", "Au", "Au", "Au", "Au", "Au", "Au", "Au", "Au", "Au", "Au", "Au", "Au", "Au", "Ga", "Ga", "Ga", "Ga", "Ga", "Ga", "Ga", "Ga", "Au", "Au", "Au", "Au", "Au", "Au", "Au", "Au", "Au", "Au", "Au", "Au"], "cartesian_positions_angstrom": [[0.135, 2.317, -15.961], [1.276, 11.149, -15.791], [-5.709, 11.709, -15.739], [-2.195, 10.313, -14.44], [1.197, 4.739, -15.272], [-0.24, 13.135, -14.83], [-1.407, 4.342, -15.159], [-4.206, 13.663, -14.672], [-5.271, 8.878, -13.791], [1.282, 8.823, -14.554], [-2.439, 7.774, -14.731], [0.102, 0.518, -14.066], [-2.806, 15.764, -13.757], [3.103, 7.148, -13.993], [-4.278, 6.6, -13.213], [-4.458, 11.075, -12.964], [0.164, 10.794, -13.01], [-6.266, 13.225, -13.051], [-2.201, 12.976, -13.202], [-2.66, 4.266, -12.97], [-0.553, 8.208, -12.688], [-0.182, 5.538, -12.871], [-0.028, 2.707, -12.845], [1.793, 6.744, -11.851], [2.259, 10.891, -11.535], [-6.633, 10.922, -11.639], [-6.134, 6.528, -11.512], [-2.302, 6.523, -11.644], [-2.114, 10.73, -11.788], [2.175, 8.694, -10.047], [-6.59, 8.735, -10.047], [-2.211, 4.375, -9.923], [-6.505, 13.203, -10.079], [-2.139, 13.002, -10.101], [-2.243, 8.712, -10.03], [4.361, 8.692, -8.487], [0.05, 4.372, -8.514], [-4.333, 13.118, -8.546], [-0.023, 8.738, -8.517], [-4.398, 4.344, -8.444], [-4.438, 8.757, -8.473], [0.002, 2.173, -6.975], [0.004, 6.554, -6.961], [-0.008, 10.894, -6.935], [-4.384, 6.558, -6.948], [-4.366, 10.95, -6.961], [-4.359, 15.265, -6.947], [-6.555, 6.555, -5.408], [-6.555, 10.925, -5.408], [2.185, 6.555, -5.408], [-2.185, 2.185, -5.408], [-2.185, 6.555, -5.408], [-2.185, 10.925, -5.408], [-6.555, 8.74, -3.863], [2.185, 4.37, -3.863], [2.185, 8.74, -3.863], [-2.185, 4.37, -3.863], [-2.185, 8.74, -3.863], [-2.185, 13.11, -3.863], [-4.37, 4.37, -2.318], [-4.37, 8.74, -2.318], [-4.37, 13.11, -2.318], [0.0, 0.0, -2.318], [0.0, 4.37, -2.318], [0.0, 8.74, -2.318], [-4.37, 6.555, -0.772], [-4.37, 10.925, -0.772], [-4.37, 15.295, -0.772], [0.0, 2.185, -0.772], [0.0, 6.555, -0.772], [0.0, 10.925, -0.772], [-2.185, 2.185, 0.772], [-2.185, 6.555, 0.772], [-2.185, 10.925, 0.772], [-6.555, 6.555, 0.772], [-6.555, 10.925, 0.772], [2.185, 6.555, 0.772], [-2.185, 4.37, 2.318], [-2.185, 8.74, 2.318], [-2.185, 13.11, 2.318], [-6.555, 8.74, 2.318], [2.185, 4.37, 2.318], [2.185, 8.74, 2.318], [0.0, 0.0, 3.863], [0.0, 4.37, 3.863], [0.0, 8.74, 3.863], [-4.37, 4.37, 3.863], [-4.37, 8.74, 3.863], [-4.37, 13.11, 3.863], [0.0, 2.185, 5.408], [0.0, 6.555, 5.408], [0.0, 10.925, 5.408], [-4.37, 6.555, 5.408], [-4.37, 10.925, 5.408], [-4.37, 15.295, 5.408], [-6.557, 6.552, 6.989], [-6.566, 10.895, 6.957], [2.188, 6.598, 6.93], [-2.191, 2.247, 6.923], [-2.178, 6.519, 6.925], [-2.18, 10.876, 6.959], [-6.596, 13.122, 8.44], [-2.141, 8.67, 8.499], [-2.251, 13.053, 8.512], [2.187, 8.792, 8.446], [-6.568, 8.74, 8.564], [-2.168, 4.378, 8.517], [-4.411, 4.531, 10.018], [-4.323, 8.758, 10.08], [-4.428, 17.438, 10.112], [0.091, 8.678, 10.157], [-4.458, 13.091, 10.121], [0.003, 4.331, 10.162], [1.129, 11.305, 11.235], [2.018, 7.04, 11.094], [-4.796, 6.639, 11.379], [-1.458, 10.538, 10.917], [-6.67, 11.869, 11.256], [-4.037, 15.236, 11.378], [-0.624, 6.459, 11.487], [-0.456, 2.034, 11.545], [-4.1, 10.875, 11.478], [1.888, 9.259, 12.636], [-1.275, 8.658, 12.804], [-8.446, 8.708, 12.943], [-3.28, 13.244, 12.821], [-4.474, 4.462, 12.762], [-4.901, 8.804, 12.918], [-1.566, 4.287, 12.544], [-7.169, 13.837, 12.928], [-2.567, 6.515, 13.549], [-6.675, 6.872, 13.572], [2.678, 7.205, 14.037], [-2.851, 3.342, 14.645], [-1.7, 11.417, 13.63], [0.203, 3.302, 14.232], [-5.418, 11.946, 13.846], [-3.057, 9.162, 14.677], [-6.734, 9.568, 14.653], [0.331, 9.433, 14.663], [3.32, 9.728, 15.192], [-4.182, 14.128, 15.228], [1.749, 5.166, 15.839], [-4.689, 5.651, 15.119], [-1.167, 5.323, 15.924], [-2.918, 7.274, 16.409], [-6.682, 7.179, 16.133], [0.383, 7.356, 16.211], [-5.43, 16.114, 16.629], [-3.601, 11.544, 15.735], [-6.895, 11.385, 16.527], [-0.685, 11.403, 16.107], [-1.413, 2.755, 17.055], [-7.868, 9.099, 17.43], [1.83, 9.262, 17.743], [-4.868, 9.555, 16.914], [-1.078, 9.192, 17.286], [-3.462, 4.32, 17.378], [-2.103, 13.293, 17.146], [0.371, 4.169, 18.276], [-5.092, 12.773, 17.824], [-3.894, 15.204, 18.54], [1.68, 6.608, 18.69], [-4.929, 6.941, 18.052], [-1.267, 6.601, 18.55], [-2.92, 10.922, 18.549], [-6.56, 10.86, 19.396], [0.974, 11.402, 19.71], [-0.7, 1.903, 19.672], [-7.914, 8.574, 20.07], [1.782, 8.852, 20.371], [-4.595, 9.114, 19.559], [-1.713, 8.88, 19.79], [-3.81, 13.05, 20.081], [1.763, 4.618, 20.538], [-4.907, 4.712, 19.503], [-1.688, 4.65, 20.186], [-3.362, 6.871, 20.511], [-6.353, 6.532, 20.632], [0.495, 6.747, 21.435], [-5.39, 15.492, 21.073], [-0.072, 3.484, 22.026], [-2.8, 2.854, 22.51], [-5.361, 11.839, 21.863], [-1.738, 11.772, 21.01], [-3.259, 9.624, 21.939], [-6.086, 9.148, 21.832], [-0.259, 9.503, 21.805], [3.772, 9.37, 22.265]]}}], "notes_on_the_results": {"notes": ["in 1 of its 3 cells the two crystals have mixed, so the interface isn't abrupt: the barrier there is that of the mixed layer found, and not of the contact's own crystal and face, and the interface energy includes the heat of that reaction, as far as this thin cell and short search let it go", "the search could add or remove atoms at the chemical potentials given, as if from a reservoir, and the interface energy includes what that gained; had the two crystals been their only source, with pure elements left over, the same cells would give 0.50 J/m², or less if those elements reacted in turn", "the learned potential has this contact's own cell up to 4% from r²SCAN's, so its choice of cells, and the strain energy that the interface energy rests on, are less sure"]}, "run_times": ["structure search with the learned potential PET-MAD, 3 runs (181 to 200 atoms): 922 to 1,475 s each on 16 vCPUs (AMD EPYC).", "r²SCAN relaxation in our DFT code (181 atoms): 274 s on 16 vCPUs (AMD EPYC).", "r²SCAN single point in our DFT code (181 atoms): 1,033 s on 60 vCPUs (Intel Xeon).", "r²SCAN relaxation in our DFT code, 2 runs (189 to 200 atoms): 318 to 599 s each on 60 vCPUs (AMD EPYC, Intel Xeon).", "r²SCAN single point in our DFT code, 2 runs (189 to 200 atoms): 189 to 301 s each on 60 vCPUs (AMD EPYC, Intel Xeon)."]}